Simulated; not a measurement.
{"formula": "SrCaCu", "space_group": "C2/m", "property": "Bader charges", "method": {"name": "r²SCAN, with Bader's analysis of the density", "program": "our DFT code", "known_error": "In our tests on over 100 crystals, our DFT code's and VASP's mean charges of an element differed by 0.01 e in the median, and by about 0.3 e at most, in perchlorates, where our DFT code's match a calculation with all the electrons."}, "notes": ["A Bader charge is not an oxidation state: in a salt it's usually smaller, and in an alloy it also counts how the atoms share the space.", "Our own script averages the atoms' charges, and gives any maximum of the density on a bond between two like atoms of a non-metal or metalloid to those atoms.", "Electrons between the atoms, as in an electride, count as an atom's unless the density has a maximum there."], "structure": {"cell": {"a": 13.637, "b": 4.191, "c": 8.947, "beta": 128.26}, "sites": [["Sr", "4i", 0.0735, 0, 0.3604], ["Ca", "4i", 0.3112, 0, 0.9058], ["Cu", "4i", 0.3938, 0, 0.3387]], "relaxed_in": "r²SCAN", "starting_structure": "a calculated one from the Alexandria database"}, "values": {"mean_charges_e": {"Sr": 1.11, "Ca": 0.73, "Cu": -1.83}, "mean_basin_volumes_Å3": {"Sr": 27.1, "Ca": 30.5, "Cu": 42.8}}, "ground_state": {"method": "r²SCAN", "program": "our DFT code", "energy_above_hull_meV_per_atom": 56, "magnetic_order": "none"}, "notes_on_the_results": {"notes": ["The remaining notes are on the crystal's structure and ground state.", "Another structure of this formula, one from Alexandria in space group Cmcm, lies 39 meV per atom below the crystal."]}, "run_times": {"this_property": ["Our DFT code, r²SCAN single point with Bader charges (6 atoms, 480 k-points): 45 s on 4 vCPUs (Intel Xeon)."]}}